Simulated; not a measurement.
{"film": "MoSi2", "face": "tetragonal MoSi₂(112)", "precursor": "MoH2Cp2", "co_reactants": ["SiCl4", "H2"], "abbreviations": {"CpH": "cyclopentadiene, C5H6", "Cp": "cyclopentadienyl, C5H5"}, "about": "A calculated cycle of thermal atomic layer deposition (ALD), in growth on one face of the film itself, so it says nothing of nucleation on another material. Its values are calculated, and use a measurement only where they say so. The precursor and the process may never have been tried, and volatility wasn't calculated. * marks an adsorbed species, (g) a gas and (s) a solid. Formulas show which atoms are joined, and no multiple bonds.", "caveat": "In rev-vdW-DF2's tests of this slab with Cl, CO and an adatom, a finer k-mesh than the energies' moved an energy of adsorption by up to 0.02 eV (1.8%), a wider cell (where the site was the same) by 0.03 eV (2.3%), and more held layers by 0.09 eV (7.4%), where the percentages are of those energies' mean size. Its outer atoms shift off their symmetric places, in patterns that lie within 0.02 eV a cell of one another. The film is taken to be this form of the crystal, though it may grow in another, or be amorphous.", "series": ["Thermal ALD on tetragonal MoSi₂(112) with SiCl4 and then H2, in which the metal's precursor changes", "Thermal ALD on tetragonal MoSi₂(112) from MoH2Cp2, in which the co-reactant changes", "Thermal ALD from MoH2Cp2 and SiCl4 and then H2, in which the film or its face changes"], "conditions": "MoH2Cp2 at 10 Pa for 2 s, then SiCl4 at 100 Pa for 10 s, then H2 at 100 Pa for 10 s, each followed by 5 s in vacuum.", "method": {"slab": "The slab was cut from the crystal at rev-vdW-DF2's lattice (a = 3.215, c = 7.867 Å), and is 8.3 Å thick, with its lowest 57% of atoms held and Si outermost. In rev-vdW-DF2 it had the lowest surface energy of 19 endings of 9 low-index faces that aren't polar, each in its smallest cell, at chemical potentials midway between those of the film's equilibria with its two neighbouring solids.", "dft": "Plane-wave PAW DFT in our DFT code. Each adsorbed fragment and each step was calculated alone on a slab about 11 to 14 Å wide. Learned potentials proposed poses and paths, and rev-vdW-DF2 gave the structures and the adsorbates' harmonic vibrations. r²SCAN+rVV10, optB88-vdW and RPBE are single points on those. optB88-vdW is close kin to rev-vdW-DF2, so their agreement shows little. RPBE has no dispersion, and can leave a molecule unbound on those structures, which acts as a false barrier to its landing, so its kinetics means little for bulky precursors.", "network": "The steps were listed by rule: the loss of each ligand, the scissions of small fragments, chosen transfers of H and of ligands, and the ways to volatile products. A step outside that list may be faster. A metal complex or silane that any of our cycles doses is taken only in the pose in which it lands, even where a step makes it on the face. Some have a form that is lower by 0.2 to about 2 eV, so such a step can be far too slow. A larger ligand breaks down only by the one or two routes that a rough search with the learned potential PET-MAD found easiest, and takes H in one order. That choice matters: for one Ru precursor, adding other cycles' carbon fragments cut the growth 7 to 600 times, and the precursor's own deposition thousands of times.", "rates": "Harmonic transition-state theory, on the adsorbates' own modes less a saddle's lowest, with those under 50 cm⁻¹ raised to that, and ideal gases with their full entropy. There's no tunnelling, and equivalent paths count once. Diffusion and a molecule's landing in its adsorbed state are assumed to have no barrier. An atom joins or leaves a solid, with no barrier, as a bare adatom. On a flat face a lone one usually lies well above the solid, so the last ligand may leave more easily at a real step or island. A metal atom can also do so with one of the face's O, as at a kink, and in a further run with one halogen. Either can give etching, which may or may not be real. Where DFT's layers of a compound film's own elements, or of Al or Zn, gather into islands, atoms also pass straight between those and the solids, which can speed etching as well as growth, though a step's values are a lone adatom's. Other atoms first have to leave theirs.", "simulation": "Our own mean-field rate equations, with 15 sites a nm² and nothing fitted to measurements, ran from the clean face for up to 100 cycles. Residues can go on building up for thousands, so even a growth that isn't marked as still changing may later fall, or stop. By-products never return, one with a metal, Si or B but no C or H leaves no faster than its vapour pressure in that functional allows (where it isn't also a reactant, and the calculated solids and 100 Pa of O2 can make it up; RPBE's is often many powers of ten above the others', and can give false etching), and the face keeps its structure. In a cycle, residues stay on top and block the face, and a solid that their chemical potentials favour is only noted. The precursor was also run by itself, on the steps that all its cycles on this face share, and once more with its metal's carbides, nitrides, oxides and phosphides free to grow and one atomic layer of the film within reach. Any carbon of its own can also become graphite, with no barrier, in a third such run, and in no other. In those three its own O, and its N except on a nitride, are crowded as its other fragments are. No other solid has a surface of its own, so the model can miss the growth of an oxide that ends a real window. The cycles ended sooner only where they repeated exactly, or were very slow to integrate. Any others are marked as still changing if their deposit varied by over 5% plus 0.005 atoms a nm² in the last 30, unless they swing. A swing's mean can depend on the time steps. The metal and each calculated compound of the film's two elements can grow, with no barrier to nucleation or to mixing, though a bare metal atom reaches a compound only through its pure solid, and one atomic layer of the earlier film can react in each cycle, or in the whole of a reactant's run by itself. Many windows rest on that depth. Si or B that nothing takes up stays adsorbed, so its dose limits itself by assumption. Bare foreign adatoms that are under 1e-20 a site name no solid, unless the face also holds islands of them, or bare carbon chains.", "crowding": "A fragment's binding weakens as in DFT's layers of it, or of one with the same two or more atoms other than H, and steeply beyond the densest, which a small cell can make too sharp for a large ligand. Any other, and NH3, is raised by the layer's spreading pressure times its van der Waals footprint, and if it's volatile by at most its binding. Any attraction in DFT's layers is left out, unless single atoms gather into islands. A gas with a calculated vapour pressure counts as volatile above 1e-4 Pa, a sharp switch that can itself start or stop the growth. Only this cycle's own layers lend their curves, so another cycle on this face may crowd the same fragment differently. A molecule that may lie on top of the layer takes almost no room, so one that evaporates slowly can pile up past a layer. A metal complex's saddle is raised as its reactants are, and any other by the mean of its two sides. There are no hydrogen bonds between unlike species, so NH3 and H2O are hindered too much. In 5678 of our rev-vdW-DF2 calculations of a fragment or a saddle in a layer of another, made after this rule was chosen, the mean rise was 0.52 eV, and 0.80 eV by this rule, whose mean error was 0.50 eV (77% of the rises' mean size). 40% of those layers were of O, CO, Cl or F, and 75% on pure metals. A full layer can jam, since a step's products need their whole size in it, which can give a false lack of growth. Growth can be very sensitive to those sizes: making one residue 7% smaller cut one cycle's a hundredfold, and giving fragments that differ only in H their own sizes, in place of one, moved some onsets by over 200 K, in several functionals alike. The model also assumes that H crowds only H, that bare metal atoms crowd only each other, that a co-reactant's own O, N, halogen, Si, B, Al or Zn species crowd only each other (but for O beside a halide or oxide precursor), and that all the rest crowd each other. In DFT's layers those groups do crowd each other. The assumption stands in for a real layer's defects and for reactions on top of it, so the groups' amounts can add up to more than a real face holds. One further run has a single group. Where a layer was calculated in two cells, and its lone fragment binds more strongly in the wider one than in the narrower, that gain is left out, as is any smaller repulsion."}, "checks_against_measurements": ["This model missed our pass mark against published processes (70% of each outcome right, and temperatures within 50 K, better than guessing their median and 75% in order). So did an earlier version, whose cases guided its changes. It ran at its own doses, on flat faces, and is fitted to no case, but wasn't built blind to any. Growth counted, self-limited or not, at any temperature that the paper tried, unless one foreign solid stayed favoured. The figures are rev-vdW-DF2's. Its new cases are too few for a pass. Of 6 processes that grew the metal, it grew it in 3, but all of those are just old cases with one more dose. In 6 that grew an oxide or a nitride, it grew no metal, but nothing else either. For 7 precursors, its temperatures of decomposition were a mean 219 K from the published ones (42% of the absolute temperature; +162 K with its sign), or 120 K (23%; +40 K) if their carbon can become graphite, against 85 K for guessing their median. Many of the published ones are only upper bounds, and one is disputed. On the old cases, which are no test of the changes, it grew the metal in 19 of the 24 that did (RPBE in 4, and rev-vdW-DF2 in 2 if every adsorbate crowds every other), and wrongly in 3 of the 11 that didn't. It was off by 78 K (16%; +58 K) in 18 lowest reported temperatures of growth, against 47 K for guessing, and by 267 K (50%; +255 K) in 8 of decomposition, or 126 K (24%; +37 K) with graphite, against 86 K. Temperatures outside 50 to 650 °C count as those ends, and without graphite 9 of the 15 precursors didn't decompose below 650 °C. Most of the processes that grew the metal burn the ligands of Ru, Rh or Ir, and none confirms the model's growth from a chloride, or of a silicide or an aluminide.", "Against the tabulated enthalpies of 26 whole reactions of 12 precursors (halides, carbonyls and RuO₄), for each molecule of precursor, the mean absolute error was 1.57 eV (47% of the mean size) in rev-vdW-DF2, 1.59 (47%) in r²SCAN+rVV10, 1.94 (57%) in optB88-vdW and 1.76 (52%) in RPBE. Every one was too far uphill in every method, so the methods' spread doesn't show this error. VASP repeated three of them in all but RPBE, and was a further 0.05 to 0.36 eV uphill (2% to 13% of the error). In rev-vdW-DF2, 93 differences between them of over 0.3 eV (5.1 on average) were 15% off, and 95% had the right sign. So rev-vdW-DF2 missed our pass mark (0.5 eV and 15%). For 3 that burn two precursors' ligands, the mean absolute error was 5.53 eV (8.9% of the mean size) in rev-vdW-DF2, 4.46 (7.1%) in r²SCAN+rVV10, 5.67 (9.1%) in optB88-vdW and 4.88 (7.8%) in RPBE. So rev-vdW-DF2 missed our pass mark (the same).", "Against 15 barriers of small molecules on Ru, Rh, Ir and NiAl, derived from measurements (three are those of functionals that match molecular beams, one of them RPBE), the mean absolute error was 0.41 eV (46% of the mean size) in rev-vdW-DF2, 0.50 (55%) in r²SCAN+rVV10, 0.35 (39%) in optB88-vdW and 0.16 (18%) in RPBE. On average rev-vdW-DF2 put the 7 from the gas 0.56 eV (77%) too low, the 5 splittings on the surface 0.29 eV (31%) too low and the 3 recombinations 0.28 eV (22%) too high. In rev-vdW-DF2, 29 differences between them of over 0.2 eV (0.87 on average) were 58% off, and 86% had the right sign. So rev-vdW-DF2 missed our pass mark (0.2 eV and 25%, with differences under 50% off and 85% right in sign). RPBE met it. Trends between faces are barely tested. No measured case had a halogen, a precursor or a large ligand, or was on Mo or a silicide.", "Against 9 binding energies of H, O and small molecules on Ru, Rh and Ir, derived from measurements, the mean absolute error was 0.33 eV (29% of the mean size) in rev-vdW-DF2, 0.49 (43%) in r²SCAN+rVV10, 0.33 (29%) in optB88-vdW and 0.29 (25%) in RPBE. In rev-vdW-DF2, all of them were too strong. RPBE's error is mostly that of NH₃ and two alkanes, which it binds too weakly or not at all. In rev-vdW-DF2, 7 differences between them of over 0.2 eV (0.61 on average) were 25% off, and 100% had the right sign. So rev-vdW-DF2 missed our pass mark (0.2 eV and 25%, with differences under 50% off and 85% right in sign). Trends between faces are barely tested. No measured case had a halogen, a precursor or a large ligand, or was on Mo or a compound."], "this_network": {"fragments": 77, "steps": {"with a saddle": 101, "with no saddle on their lowest proposed path": 5, "with an estimated top": 3, "dropped, since a fragment of theirs falls apart by itself": 1}, "layers": 14}, "how_steps_are_given": "Each functional's list is the reaction energy and the barrier (electronic, in eV), and log10 of the rate constant per second at 200, 300 and 400 °C. All are for the bare face, and count from reactants that lie apart, so crowding changes them. A rate is the constant times each reactant's coverage, and a landing's is for one site at its dose's pressure. The bonds and the prefactor are rev-vdW-DF2's, and the prefactor goes with the electronic barrier at 300 °C. The lists of fastest steps rank only scissions, chosen transfers and desorption, and not additions or most other reverse steps, which may be faster.", "cycle": {"simulation": "rev-vdW-DF2's at 400 °C", "outcome": "no growth of MoSi2", "route": "A closed route for one unit of film, which doesn't run at any useful rate. It's pieced together from the commonest steps in any of that simulation's cycles, with a preference for taking up a co-reactant and for ordinary by-products.", "net": {"reaction": "MoH2Cp2(g) + 2 SiCl4(g) + 4 H2(g) → MoSi2(s) + 2 CpH(g) + 8 HCl(g)", "electronic energy, and free energy at 200, 300 and 400 °C with each gas at 1 bar, in eV": {"rev-vdW-DF2": [4.71, 2.38, 1.87, 1.38], "r²SCAN+rVV10": [5.16, 2.82, 2.32, 1.82], "optB88-vdW": [5.31, 2.97, 2.47, 1.97], "RPBE": [3.98, 1.65, 1.14, 0.65]}, "agreement": "The functionals agree on the sign at 300 °C, where they differ by up to 1.33 eV, or 68% of its mean size.", "by_other_methods": {"about": "Enthalpy at 298 K, partly from measurement. The gases and the solid's free atoms are in each method, in Gaussians, with rev-vdW-DF2's vibrations. The atoms condense by their elements' measured enthalpies of sublimation (CRC Handbook, 2000), and a compound forms from its elements in rev-vdW-DF2. It has no spin–orbit coupling, whose lowering of a heavy atom would put deposition further downhill. No rate or simulation uses it. Against the tabulated enthalpies of 12 reductions of gaseous halides and oxides by H₂, the mean absolute error was 0.46 eV (20% of the mean size) in ωB97M-V, 0.55 (23%) in ωB97M(2) and 0.35 (15%) in CCSD(T). So ωB97M-V missed our pass mark (0.5 eV and 15%). On the 26 reactions by which the slabs' methods were checked, the mean absolute error was 0.72 eV (21% of the mean size) in ωB97M-V, 0.85 (25%) in ωB97M(2) and 0.32 (9.4%) in CCSD(T). On the 3 that burn ligands, the mean absolute error was 1.68 eV (2.7% of the mean size) in ωB97M-V, 1.68 (2.7%) in ωB97M(2) and 0.32 (2.1%) in CCSD(T) (on the 1 that gave a value). No scored case had Rh or Ir.", "enthalpy_at_25_°C_eV": {"CCSD(T)": 4.24, "ωB97M-V": 4.31, "ωB97M(2)": 4.75}}}, "doses": [{"dose": "MoH2Cp2", "sum": "MoH2Cp2(g) + 2/3 cyclo[CH(Si)CHCHCHCH]* → 1/3 MoSi2(s) + 2/3 Mo(Cp)* + 2 CpH(g)", "steps": [{"step": "MoH2Cp2(g) → MoH2Cp2*", "rev-vdW-DF2": [-1.34, 0.0, 3.7, 3.7, 3.7], "r²SCAN+rVV10": [-1.46, 0.0, 3.7, 3.7, 3.7], "optB88-vdW": [-1.41, 0.0, 3.7, 3.7, 3.7], "RPBE": [-0.1, 0.0, -0.4, -0.4, -0.3]}, {"step": "MoH2Cp2* → MoHCp2* + H*", "rev-vdW-DF2": [-0.91, 0.37, 9.5, 10.1, 10.6], "r²SCAN+rVV10": [-1.05, 0.4, 9.2, 9.9, 10.3], "optB88-vdW": [-0.89, 0.42, 9.0, 9.7, 10.2], "RPBE": [-0.46, 0.55, 7.6, 8.5, 9.2], "bonds_at_the_saddle": "Mo–H 2.12 Å", "log10_prefactor": 13.4}, {"step": "MoHCp2* → MoCp2* + H*", "rev-vdW-DF2": [-0.37, 0.35, 10.4, 11.0, 11.5], "r²SCAN+rVV10": [-0.46, 0.35, 10.4, 11.0, 11.4], "optB88-vdW": [-0.42, 0.36, 10.3, 11.0, 11.4], "RPBE": [-0.48, 0.31, 10.8, 11.4, 11.8], "bonds_at_the_saddle": "Mo–H 2.54 Å", "log10_prefactor": 14.1}, {"step": "MoCp2* → Mo(Cp)* + (Cp)*", "rev-vdW-DF2": [-1.89, 0.35, 9.7, 10.3, 10.8], "r²SCAN+rVV10": [-1.99, 0.41, 9.1, 9.8, 10.3], "optB88-vdW": [-1.82, 0.35, 9.7, 10.4, 10.8], "RPBE": [-2.09, 0.25, 10.8, 11.2, 11.5], "bonds_at_the_saddle": "Mo–C 2.69 Å", "log10_prefactor": 13.4}, {"step": "cyclo[CH(Si)CHCHCHCH]* → (Cp)* + Si*", "times": "2/3", "rev-vdW-DF2": [-0.04, 0.45, 9.5, 10.4, 11.0], "r²SCAN+rVV10": [-0.03, 0.49, 9.1, 10.0, 10.7], "optB88-vdW": [-0.11, 0.39, 10.1, 10.9, 11.4], "RPBE": [-0.05, 0.27, 11.4, 11.9, 12.3], "bonds_at_the_saddle": "Si–C 2.36 Å", "log10_prefactor": 14.3}, {"step": "Mo(Cp)* → Mo(cyclo[CCHCHCHCH])* + H*", "times": "1/3", "rev-vdW-DF2": [0.13, 2.1, -8.1, -4.4, -1.9], "r²SCAN+rVV10": [0.09, 2.23, -9.4, -5.6, -2.8], "optB88-vdW": [0.12, 2.16, -8.7, -5.0, -2.3], "RPBE": [0.18, 2.22, -9.4, -5.5, -2.8], "bonds_at_the_saddle": "C–H 1.75 Å", "log10_prefactor": 14.0}, {"step": "Mo(cyclo[CCHCHCHCH])* → Mo* + cyclo[CCHCHCHCH]*", "times": "1/3", "rev-vdW-DF2": [2.08, 3.1, -18.3, -12.6, -8.6], "r²SCAN+rVV10": [2.21, 3.34, -20.9, -14.7, -10.4], "optB88-vdW": [2.04, 2.93, -16.5, -11.1, -7.3], "RPBE": [2.17, 2.85, -15.6, -10.4, -6.7], "bonds_at_the_saddle": "Mo–C 3.40 Å", "log10_prefactor": 14.7}, {"step": "cyclo[CCHCHCHCH]* + H* → (Cp)*", "times": "1/3", "rev-vdW-DF2": [0.09, 1.58, -2.7, 0.1, 2.1], "r²SCAN+rVV10": [0.15, 1.73, -4.3, -1.2, 1.0], "optB88-vdW": [0.03, 1.55, -2.4, 0.4, 2.3], "RPBE": [-0.04, 1.39, -0.7, 1.8, 3.6], "bonds_at_the_saddle": "C–H 1.54 Å", "log10_prefactor": 14.0}, {"step": "(Cp)* + H* → CpH*", "times": "2", "rev-vdW-DF2": [-0.27, 0.92, 4.2, 5.9, 7.1], "r²SCAN+rVV10": [-0.23, 1.03, 3.1, 5.0, 6.3], "optB88-vdW": [-0.24, 0.97, 3.8, 5.5, 6.7], "RPBE": [-0.26, 0.83, 5.2, 6.7, 7.8], "bonds_at_the_saddle": "C–H 1.63 Å", "log10_prefactor": 14.0}, {"step": "CpH* → CpH(g)", "times": "2", "rev-vdW-DF2": [1.83, 1.83, -0.4, 2.9, 5.1], "r²SCAN+rVV10": [1.97, 1.97, -1.8, 1.7, 4.1], "optB88-vdW": [1.85, 1.85, -0.6, 2.7, 5.0], "RPBE": [0.84, 0.84, 10.2, 11.6, 12.5], "log10_prefactor": 19.0}, {"step": "Mo* → Mo(s)", "times": "1/3", "reaction_energy_eV": {"rev-vdW-DF2": -0.7, "r²SCAN+rVV10": -0.64, "optB88-vdW": -0.71, "RPBE": -0.48}}, {"step": "5/3 Mo(s) + Si* → 1/3 Mo5Si3(s)", "times": "1/5", "reaction_energy_eV": {"rev-vdW-DF2": -1.03, "r²SCAN+rVV10": -1.2, "optB88-vdW": -0.97, "RPBE": -1.04}}, {"step": "1/7 Mo5Si3(s) + Si* → 5/7 MoSi2(s)", "times": "7/15", "reaction_energy_eV": {"rev-vdW-DF2": -0.59, "r²SCAN+rVV10": -0.69, "optB88-vdW": -0.53, "RPBE": -0.58}}]}, {"dose": "SiCl4", "sum": "2 SiCl4(g) → 8 Cl* + 2 Si*", "steps": [{"step": "SiCl4(g) → SiCl4*", "times": "2", "rev-vdW-DF2": [-0.41, 0.0, 4.8, 4.8, 4.7], "r²SCAN+rVV10": [-0.42, 0.0, 4.8, 4.8, 4.7], "optB88-vdW": [-0.52, 0.0, 4.8, 4.8, 4.7], "RPBE": [0.23, 0.23, -0.9, -0.3, 0.2]}, {"step": "SiCl4* → SiCl3* + Cl*", "times": "2", "rev-vdW-DF2": [-1.45, 4.0, 5.5, 6.5], "r²SCAN+rVV10": [-1.54, 0.95, 2.5, 4.3, 5.5], "optB88-vdW": [-1.46, 0.87, 3.4, 5.0, 6.1], "RPBE": [-1.36, 1.13, 0.7, 2.7, 4.2], "bonds_at_the_saddle": "Si–Cl 2.16 Å", "log10_prefactor": 12.7}, {"step": "SiCl3* → SiCl2* + Cl*", "times": "2", "rev-vdW-DF2": [-0.32, 0.23, 10.1, 10.5, 10.8], "r²SCAN+rVV10": [-0.35, 0.3, 9.3, 9.8, 10.2], "optB88-vdW": [-0.26, 0.34, 8.8, 9.5, 9.9], "RPBE": [-0.12, 0.61, 6.0, 7.1, 7.9], "bonds_at_the_saddle": "Cl–Si 2.62 Å", "log10_prefactor": 12.5}, {"step": "SiCl2* → SiCl* + Cl*", "times": "2", "rev-vdW-DF2": [-0.26, 0.29, 9.4, 10.0, 10.4], "r²SCAN+rVV10": [-0.31, 0.37, 8.6, 9.3, 9.8], "optB88-vdW": [-0.18, 0.32, 9.1, 9.7, 10.1], "RPBE": [-0.37, 0.32, 9.2, 9.8, 10.2], "bonds_at_the_saddle": "Cl–Si 2.32 Å", "log10_prefactor": 12.6}, {"step": "SiCl* → Cl* + Si*", "times": "2", "rev-vdW-DF2": [-0.59, 0.3, 9.5, 10.1, 10.4], "r²SCAN+rVV10": [-0.56, 0.52, 7.2, 8.1, 8.8], "optB88-vdW": [-0.61, 0.23, 10.3, 10.7, 11.0], "RPBE": [-0.62, 0.35, 9.0, 9.6, 10.1], "bonds_at_the_saddle": "Si–Cl 2.22 Å", "log10_prefactor": 12.7}]}, {"dose": "H2", "sum": "2/3 Mo(Cp)* + 4 H2(g) + 8 Cl* + 2 Si* → 2/3 MoSi2(s) + 2/3 cyclo[CH(Si)CHCHCHCH]* + 8 HCl(g)", "steps": [{"step": "Mo(Cp)* → Mo* + (Cp)*", "times": "2/3", "rev-vdW-DF2": [2.3, 2.95, -17.6, -12.2, -8.4], "r²SCAN+rVV10": [2.46, 3.18, -20.1, -14.2, -10.1], "optB88-vdW": [2.18, 2.81, -16.1, -11.0, -7.4], "RPBE": [2.31, 3.0, -18.1, -12.6, -8.8], "bonds_at_the_saddle": "Mo–C 2.73 Å", "log10_prefactor": 13.7}, {"step": "(Cp)* + Si* → cyclo[CH(Si)CHCHCHCH]*", "times": "2/3", "rev-vdW-DF2": [0.04, 0.48, 8.8, 9.7, 10.4], "r²SCAN+rVV10": [0.03, 0.53, 8.4, 9.4, 10.1], "optB88-vdW": [0.11, 0.51, 8.6, 9.5, 10.2], "RPBE": [0.05, 0.32, 10.6, 11.2, 11.6], "bonds_at_the_saddle": "Si–C 2.36 Å", "log10_prefactor": 14.0}, {"step": "H2(g) → H2*", "times": "4", "rev-vdW-DF2": [-0.06, 0.0, 5.8, 5.7, 5.7], "r²SCAN+rVV10": [-0.06, 0.0, 5.8, 5.7, 5.7], "optB88-vdW": [-0.08, 0.0, 5.8, 5.7, 5.7], "RPBE": [0.02, 0.02, 5.8, 5.7, 5.7]}, {"step": "H2* → 2 H*", "times": "4", "rev-vdW-DF2": [-0.98, 0.7, 3.0, 4.2, 4.9], "r²SCAN+rVV10": [-1.19, 0.66, 3.4, 4.5, 5.2], "optB88-vdW": [-1.0, 0.76, 2.4, 3.6, 4.5], "RPBE": [-0.97, 0.78, 2.2, 3.4, 4.3], "bonds_at_the_saddle": "H–H 0.95 Å", "log10_prefactor": 10.3}, {"step": "Cl* + H* → HCl*", "times": "8", "rev-vdW-DF2": [1.75, 1.96, -7.1, -3.6, -1.1], "r²SCAN+rVV10": [1.94, 2.19, -9.5, -5.5, -2.7], "optB88-vdW": [1.8, 2.05, -8.0, -4.3, -1.7], "RPBE": [1.74, 2.02, -7.7, -4.0, -1.5], "bonds_at_the_saddle": "Cl–H 1.47 Å", "log10_prefactor": 13.7}, {"step": "HCl* → HCl(g)", "times": "8", "rev-vdW-DF2": [0.27, 0.27, 11.5, 11.9, 12.1], "r²SCAN+rVV10": [0.29, 0.29, 11.3, 11.7, 12.0], "optB88-vdW": [0.3, 0.3, 11.2, 11.6, 11.9], "RPBE": [-0.01, 0.0, 13.0, 13.1, 13.1], "log10_prefactor": 14.2}, {"step": "Mo* → Mo(s)", "times": "2/3", "values": "as above"}, {"step": "1/2 Mo(s) + Si* → 1/2 MoSi2(s)", "times": "4/3", "reaction_energy_eV": {"rev-vdW-DF2": -0.72, "r²SCAN+rVV10": -0.85, "optB88-vdW": -0.66, "RPBE": -0.72}}]}]}, "competing_reactions": {"fastest_steps_of_each_reactant_and_ligand": {"MoH2Cp2*": [{"step": "MoH2Cp2* → MoHCp2* + H*", "values": "as above"}, {"step": "MoH2Cp2* → MoH2Cp2(g)", "rev-vdW-DF2": [1.34, 1.34, 3.9, 6.2, 7.8], "r²SCAN+rVV10": [1.46, 1.46, 2.6, 5.2, 6.9], "optB88-vdW": [1.41, 1.41, 3.2, 5.6, 7.3], "RPBE": [0.1, 0.1, 13.0, 13.1, 13.1], "log10_prefactor": 18.0}, {"step": "MoH2Cp2* + H* → MoHCp2* + H2*", "rev-vdW-DF2": [0.07, 0.94, 3.1, 4.8, 5.9], "r²SCAN+rVV10": [0.14, 1.11, 1.4, 3.3, 4.7], "optB88-vdW": [0.11, 0.96, 2.9, 4.6, 5.8], "RPBE": [0.51, 1.01, 2.4, 4.2, 5.4], "bonds_at_the_saddle": "Mo–H 2.13 Å, H–H 0.92 Å", "log10_prefactor": 13.1}], "SiCl4*": [{"step": "SiCl4* → SiCl4(g)", "rev-vdW-DF2": [0.41, 0.41, 12.0, 12.5, 12.9], "r²SCAN+rVV10": [0.42, 0.42, 11.8, 12.4, 12.8], "optB88-vdW": [0.52, 0.52, 10.8, 11.6, 12.1], "RPBE": [-0.23, 0.0, 13.0, 13.1, 13.1], "log10_prefactor": 16.1}, {"step": "SiCl4* → SiCl3* + Cl*", "values": "as above"}], "H2*": [{"step": "H2* → H2(g)", "rev-vdW-DF2": [0.06, 0.06, 11.5, 11.4, 11.4], "r²SCAN+rVV10": [0.06, 0.06, 11.5, 11.5, 11.4], "optB88-vdW": [0.08, 0.08, 11.3, 11.3, 11.2], "RPBE": [-0.02, 0.0, 12.3, 12.1, 12.0], "log10_prefactor": 12.0}, {"step": "H2* → 2 H*", "values": "as above"}], "(Cp)*": [{"step": "(Cp)* → cyclo[CCHCHCHCH]* + H*", "rev-vdW-DF2": [-0.09, 1.48, -0.1, 2.4, 4.2], "r²SCAN+rVV10": [-0.15, 1.57, -1.1, 1.6, 3.5], "optB88-vdW": [-0.03, 1.52, -0.5, 2.1, 3.9], "RPBE": [0.04, 1.42, 0.5, 2.9, 4.6], "bonds_at_the_saddle": "C–H 1.54 Å", "log10_prefactor": 15.5}]}, "the_precursor_alone": {"about": "One dose and purge of the precursor on the clean face at 400 °C, in rev-vdW-DF2's simulation.", "gases_given_off_less_taken_up_per_nm2": {"MoH2Cp2(g)": -3.2, "CpH(g)": 3.2, "H2(g)": 1.7}, "left_on_each_nm2": {"Mo(Cp)*": 2.9, "Mo(cyclo[CCHCHCHCH])*": 0.28, "H*": 0.14}, "one_of_its_routes": "MoH2Cp2(g) → Mo(Cp)* + CpH(g) + 1/2 H2(g)", "steps": [{"step": "MoH2Cp2(g) → MoH2Cp2*", "values": "as above"}, {"step": "MoH2Cp2* → MoHCp2* + H*", "values": "as above"}, {"step": "MoHCp2* → MoCp2* + H*", "values": "as above"}, {"step": "MoCp2* → Mo(Cp)* + (Cp)*", "values": "as above"}, {"step": "(Cp)* + H* → CpH*", "values": "as above"}, {"step": "CpH* → CpH(g)", "values": "as above"}, {"step": "2 H* → H2*", "times": "1/2", "rev-vdW-DF2": [0.98, 1.68, -3.9, -0.9, 1.2], "r²SCAN+rVV10": [1.19, 1.86, -5.8, -2.5, -0.1], "optB88-vdW": [1.0, 1.76, -4.7, -1.6, 0.6], "RPBE": [0.97, 1.75, -4.6, -1.5, 0.7], "bonds_at_the_saddle": "H–H 0.95 Å", "log10_prefactor": 13.8}, {"step": "H2* → H2(g)", "times": "1/2", "values": "as above"}]}, "by_thermodynamics": {"about": "Each reactant's most favourable overall reaction by itself or with the film, whatever its rate, among the calculated solids and this network's gases, by rev-vdW-DF2's free energy at 300 °C.", "MoH2Cp2": {"reaction": "2 MoSi2(s) + MoH2Cp2(g) → 3 MoC(s) + 4 SiC(s) + 3 CH4(g)", "electronic energy, and free energy at 200, 300 and 400 °C with each gas at 1 bar, in eV": {"rev-vdW-DF2": [-5.44, -6.57, -6.76, -6.95], "r²SCAN+rVV10": [-5.77, -6.89, -7.08, -7.28], "optB88-vdW": [-6.06, -7.18, -7.37, -7.57], "RPBE": [-3.39, -4.51, -4.71, -4.9]}, "agreement": "The functionals agree on the sign at 300 °C, where they differ by up to 2.66 eV, or 41% of its mean size."}, "SiCl4": "none", "H2": "none"}, "decomposition_in_the_gas": {"method": "Single points in Gaussian bases in our DFT code, on PBE0-D3(BJ) structures, for the single steps that a search with the learned potential OrbMol-v2 found likeliest. Saddles have transition-state theory's rates, and bonds that break without one a ceiling, from rejoining at every collision. The rates are for 10 Pa of the vapour in 100 Pa of N2, and are forward ones alone, so less is lost where the products rejoin. Surfaces, chains and routes of several steps aren't counted, and can be far faster. Against 5 measured rates of silanes' and aluminium alkyls' eliminations at high pressure, the rates were off by a mean factor of 18.1 in ωB97M-V, 19.8 in PBE0-D3(BJ) and 86.0 in r²SCAN-D4. As free-energy barriers, in ωB97M-V, 8 differences between them of over 0.2 eV (0.68 on average) were 29% off, and 100% had the right sign. So ωB97M-V missed our pass mark (tenfold, with differences under 50% off and 85% right in sign). No transition metal's rate was checked, nor the slowing at low pressure. These rates aren't in the simulation.", "MoH2Cp2": {"fastest_at_400_°C": "MoH2Cp2 → MoCp2 + H2", "doubts": ["Some of these results are doubtful; see the notes after them."], "log10 of a ceiling on the calculated channels' forward rate per second at 200, 300 and 400 °C": {"ωB97M-V": [-1.3, 1.6, 3.7], "PBE0-D3(BJ)": [-1.9, 1.2, 3.3], "r²SCAN-D4": [-2.4, 0.8, 3.0], "ωB97M(2)": [-4.0, -0.6, 1.8]}, "notes_on_the_results": {"doubts": ["The fastest channel, MoH2Cp2 → MoCp2 + H2, needs a change of spin, so its real rate may be lower by many powers of ten.", "CCSD(T)'s barrier of MoH2Cp2 → MoCp2 + H2 isn't given, as its restricted orbitals can't hold opposed spins."]}}, "SiCl4": {"fastest_at_400_°C": "SiCl4 → SiCl3 + Cl", "log10 of a ceiling on the calculated channels' forward rate per second at 200, 300 and 400 °C": {"ωB97M-V": [-33.7, -25.2, -19.3], "PBE0-D3(BJ)": [-31.8, -23.6, -18.0], "r²SCAN-D4": [-31.6, -23.5, -17.9], "ωB97M(2)": [-33.3, -24.9, -19.1], "CCSD(T)": [-32.7, -24.4, -18.6]}}, "H2": {"fastest_at_400_°C": "H2 → 2 H", "log10 of a ceiling on the calculated channels' forward rate per second at 200, 300 and 400 °C": {"ωB97M-V": [-39.8, -31.6, -25.8], "PBE0-D3(BJ)": [-38.0, -30.1, -24.5], "r²SCAN-D4": [-39.4, -31.3, -25.6], "ωB97M(2)": [-39.8, -31.6, -25.8], "CCSD(T)": [-40.2, -31.9, -26.1]}}}}, "simulated_growth": {"about": "Simulated every 25 °C. Growth is the metal's atoms a nm² in the last cycle, and counts from 0.15. It's unlimited, as in chemical vapour deposition, if it's over 30 or if a dose of the precursor by itself still deposits over a quarter as much after 200 to 1,900 s of it, on the shared steps, which lack any traps or routes that this cycle's add. That deposit may then still be changing, by tenfold or more. What one reactant deposits otherwise is named at about that share, and etching is a net loss of the metal. Such rates assume an endless supply of gas. Self-limited growth needn't be saturated, since the cycle may clear the residues that stop a reactant by itself. A window is where growth is self-limited, the metal's share of the deposit is within 9 at.% of the film's, the precursor doesn't go on depositing with its residues, and no foreign solid is named. One is named only if it's favoured at the end of every dose (in unlimited growth, of the precursor's), among the elements and the incomplete set of compounds, nearly all binary, that were calculated. The face also has to hold over one atom a nm² of each of its foreign elements, even if only in whole ligands, so a solid may be favoured within a window too. Of several, the one that gains most for each of its atoms is named, though another may be more stable. All four functionals put every checked deposition from a halide, a carbonyl or RuO4 too far uphill, by about half of its enthalpy's mean size, so a lack of growth, or etching, may be false even where they agree.", "doubt": "Any metal from the precursor by itself grows at this compound face's rates, though it would soon cover the face, so such growth may be false. The precursor's carbon has no sink in the model's main runs, so any that stays shuts the face, and limits the growth by assumption. A lack of deposition by the precursor alone, or a window's upper end, is therefore no sign that it's stable. In the other limit, if its carbon can also become graphite with no barrier, which may be too easy, the precursor alone still stops up to 650 °C in rev-vdW-DF2. Other residues, or fragments that don't reach bare C, can still shut the face, so that is no sign of stability either. Near or below the simulated amounts of Si*, DFT's layers rebuild the face or react, so their saturation is unsure, and a real face may go on reacting.", "rev-vdW-DF2": {"outcomes": {"50 to 225 °C": "no growth of MoSi2", "250 to 350 °C": "no growth of MoSi2, with solid SiC favoured", "375 to 400 °C": "no growth of MoSi2", "425 to 550 °C": "no growth of MoSi2, with solid SiC favoured", "575 to 625 °C": "no growth of MoSi2, with solid C favoured", "650 °C": "no growth of MoSi2, with solid MoC favoured"}, "°C": [100, 150, 200, 250, 300, 350, 400], "Mo in a cycle": [0, 0, 0, 0, 0, 0, 0], "Si in a cycle": [0, 0, 0, 0, 0, 0, 0], "Mo from the precursor alone, with no sink for its carbon": [0, 0, 0, 0, 0, 0, 0], "Mo from the precursor alone, if its residues can form solids, and its carbon graphite, with no barrier": [0, 0, 0, 0, 0, 0, 0], "still_changing_in_the_last_cycle": "625 °C", "C left in broken ligands by its first dose": [8.3, 2.8, 0.47, 0.051, 0.022, 0.15, 1.5], "at_400_°C_where_the_cycles_give_no_growth": {"left_on_each_nm2": {"Si*": 4.4, "Mo(cyclo[CCHCHCHCH])*": 2.5, "Mo(Cp)*": 0.74, "Cl*": 0.28}, "most_limiting_step": "The face is still slowly filling with C, of which the doses remove less than they bring."}}, "r²SCAN+rVV10": {"outcomes": {"50 to 275 °C": "no growth of MoSi2", "300 to 375 °C": "no growth of MoSi2, with solid SiC favoured", "400 to 475 °C": "no growth of MoSi2", "500 to 650 °C": "no growth of MoSi2, with solid SiC favoured"}, "°C": [100, 150, 200, 250, 300, 350, 400], "Mo in a cycle": [0, 0, 0, 0, 0, 0, 0], "Si in a cycle": [0, 0, 0, 0, 0, 0, 0], "Mo from the precursor alone, with no sink for its carbon": [0, 0, 0, 0, 0, 0, 0], "Mo from the precursor alone, if its residues can form solids, and its carbon graphite, with no barrier": [0, 0, 0, 0, 0, 0, 0], "C left in broken ligands by its first dose": [11, 4.5, 1.0, 0.14, 0.017, 0.026, 0.23], "at_400_°C_where_the_cycles_give_no_growth": {"left_on_each_nm2": {"Mo(cyclo[CCHCHCHCH])*": 1.8, "Mo(Cp)*": 1.4, "Cl*": 1.4, "Si*": 0.92}}}, "optB88-vdW": {"outcomes": {"50 to 200 °C": "no growth of MoSi2", "225 to 525 °C": "no growth of MoSi2, with solid SiC favoured", "550 to 600 °C": "no growth of MoSi2, with solid C favoured", "625 to 650 °C": "no growth of MoSi2, with solid C favoured; the precursor by itself deposits more if its residues can form MoC"}, "°C": [100, 150, 200, 250, 300, 350, 400], "Mo in a cycle": [0, 0, 0, 0, 0, 0, 0], "Si in a cycle": [0, 0, 0, 0, 0, 0, 0], "Mo from the precursor alone, with no sink for its carbon": [0, 0, 0, 0, 0, 0, 0], "Mo from the precursor alone, if its residues can form solids, and its carbon graphite, with no barrier": [0, 0, 0, 0, 0, 0, 0], "still_changing_in_the_last_cycle": "575 °C", "C left in broken ligands by its first dose": [8.4, 3.2, 0.57, 0.034, 0.0064, 0.059, 0.6], "at_400_°C_where_the_cycles_give_no_growth": {"left_on_each_nm2": {"Mo(cyclo[CCHCHCHCH])*": 2.5, "Si*": 2.3, "Cl*": 1.4, "Mo(Cp)*": 0.78}, "most_limiting_step": "Mo(cyclo[CCHCHCHCH])* → Mo* + cyclo[CCHCHCHCH]*, in the dose and purge of SiCl4. Its barrier on the bare face is 2.93 eV. Made ten times faster both ways, it raises the growth a few cycles later from 5.8e-06 to 4.7e-05, the most of 17 tried that pile up no residue. Over the last 20 of 200 more cycles the mean growth is 4.7e-05 with that haste, and 5.8e-06 without. It makes a bare adatom, which real growth may not need."}}, "RPBE": {"outcomes": {"50 to 650 °C": "no growth of MoSi2"}, "°C": [100, 150, 200, 250, 300, 350, 400], "Mo in a cycle": [0, 0, 0, 0, 0, 0, 0], "Si in a cycle": [0, 0, 0, 0, 0, 0, 0], "Mo from the precursor alone, with no sink for its carbon": [0, 0, 0, 0, 0, 0, 0], "Mo from the precursor alone, if its residues can form solids, and its carbon graphite, with no barrier": [0, 0, 0, 0, 0, 0, 0], "C left in broken ligands by its first dose": [0, 0, 0, 0, 0, 0, 0.0072], "at_400_°C_where_the_cycles_give_no_growth": {"left_on_each_nm2": {"H*": 0.15, "Mo(cyclo[CCHCHCHCH])*": 0.12, "Mo(Cp)*": 0.058}}}, "rev-vdW-DF2, if every adsorbate crowds every other": {"50 to 200 °C": "no growth of MoSi2", "225 to 425 °C": "no growth of MoSi2, with solid SiC favoured", "450 to 650 °C": "no growth of MoSi2, with solid C favoured"}, "rev-vdW-DF2, if a metal atom can join or leave the film with one halogen, as at a kink": {"50 to 225 °C": "no growth of MoSi2", "250 to 350 °C": "no growth of MoSi2, with solid SiC favoured", "375 to 400 °C": "no growth of MoSi2", "425 to 550 °C": "no growth of MoSi2, with solid SiC favoured", "575 to 625 °C": "no growth of MoSi2, with solid C favoured", "650 °C": "no growth of MoSi2, with solid MoC favoured"}}, "one_simulated_cycle": {"about": "Cycle 100 of rev-vdW-DF2's simulation at 400 °C, on each nm². Only the largest amounts are given.", "doses": [{"dose": "MoH2Cp2", "gases_given_off_less_taken_up": {"H2(g)": 0.046}, "left_after_its_purge": {"Si*": 4.4, "Mo(cyclo[CCHCHCHCH])*": 2.5, "Mo(Cp)*": 0.69, "Cl*": 0.28, "H*": 0.069}, "change_in_solids": {}}, {"dose": "SiCl4", "gases_given_off_less_taken_up": {"H2(g)": 0.057, "SiCl4(g)": -0.019, "HCl(g)": 0.0056}, "left_after_its_purge": {"Si*": 4.4, "Mo(cyclo[CCHCHCHCH])*": 2.7, "Mo(Cp)*": 0.58, "Cl*": 0.36, "H*": 0.058}, "change_in_solids": {}}, {"dose": "H2", "gases_given_off_less_taken_up": {"H2(g)": -0.14, "HCl(g)": 0.074}, "left_after_its_purge": {"Si*": 4.4, "Mo(cyclo[CCHCHCHCH])*": 2.5, "Mo(Cp)*": 0.74, "Cl*": 0.28, "H*": 0.11}, "change_in_solids": {}}], "atoms_still_piling_up_in_each_cycle": {"Si": 0.019}}, "simulated_window_up_to_400_°C": {"rev-vdW-DF2": "none", "r²SCAN+rVV10": "none", "optB88-vdW": "none", "RPBE": "none", "agreement": "No functional has one.", "rev-vdW-DF2, if every adsorbate crowds every other": "none", "rev-vdW-DF2, if a metal atom can join or leave the film with one halogen, as at a kink": "none"}}